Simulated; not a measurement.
{"formula": "Li12UN6", "space_group": "R-3", "property": "spin–orbit splittings at the band edges", "method": {"name": "r²SCAN with spin–orbit coupling", "program": "dft", "known_error": "In our tests on 11 semiconductors with no atom heavier than tellurium, r²SCAN's split-off energies were typically 5% under the measured ones (in Carrier and Wei, arXiv:cond-mat/0403409), while its gaps are usually too narrow, and its spin splittings have had only one test against measurement (Sakano et al., arXiv:1205.3005)."}, "notes": ["The bands, and so the gap, were made self-consistent with spin–orbit coupling, with no atom moved.", "The crystal has an inversion, which with time reversal keeps every level twofold, so no band's spins are split.", "Coordinates of k are in the reciprocal axes of the conventional cell.", "The remaining notes are on the crystal's structure and ground state.", "In our tests against measurement, r²SCAN bound U₂N₃ too strongly, by 0.12 to 0.15 eV per atom, though it had UN's formation energy right.", "The gap in r²SCAN is typically 20 to 30% too narrow, by our tests.", "With spin–orbit coupling a gap in r²SCAN is usually too narrow, so it needn't be nearer the real one than the gap without."], "structure": {"cell": {"a": 11.184, "c": 5.555}, "sites": [["Li", "18f", 0.0344, 0.1781, 0.3926], ["Li", "18f", 0.0437, 0.5786, 0.6564], ["U", "3a", 0, 0, 0], ["N", "18f", 0.033, 0.1765, 0.7673]], "relaxed_in": "r²SCAN", "starting_structure": "a guess, made by putting other elements into another crystal's structure, and relaxing or resizing it with learned potentials"}, "values": {"r²SCAN_gap_without_the_coupling_eV": 1.66, "r²SCAN_gap_with_the_coupling_eV": 1.53, "valence_top_at": "near k = (0, 0.99, 0.06)", "conduction_bottom_at": "near k = (0.04, −0.03, 0.53)", "valence_spin_splitting_meV": 0, "valence_spin_splitting_coefficient_α_eV_Å": 0, "conduction_spin_splitting_meV": 0, "conduction_spin_splitting_coefficient_α_eV_Å": 0}, "ground_state": {"method": "r²SCAN", "program": "dft", "energy_above_hull_meV_per_atom": 0, "magnetic_order": "none"}, "notes_on_the_results": {"notes": ["Without the coupling, neither edge is a threefold level that lies clear of the other bands, so no split-off energy is given."]}, "run_times": {"this_property": ["r²SCAN+SOC single point with band energies (19 atoms, 54 k-points, with a search for the band edges over many further k-points): 10 s on 16 vCPUs (Intel Xeon)."]}}